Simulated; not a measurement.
{"title": "The resistivity that dilute Pt adds to Ir", "method": "Plane-wave PAW DFT in our DFT code, at 570 eV with a Fermi–Dirac smearing of 0.1 eV. In a small cell of 64 sites, r²SCAN relaxed each defect from one or more shaken starts with no symmetry, and the lowest end was searched for lower electronic and magnetic states in each functional but LAK, which is run without spin, and only where r²SCAN finds no moment. A moment that gains under 0.01 eV is dropped. That form, and up to two within 0.2 eV of it, were then relaxed with their symmetry held in a large cell of 216 sites at the crystal's own lattice, which chose between them. The resistivity is that of a lone defect in the infinite metal, to all orders in the large cell's self-consistent potential (on 4×4×4 k-points), and is averaged over its equivalent sites and orientations. One at.% is one defect for each 100 of the crystal's atoms. PBEsol, RPBE and LAK take the same structure, scaled to their own volume of the crystal. It's the cold, dilute limit, with no phonons, clusters or Kondo effect, and with no spin–orbit coupling unless that is named.", "our tests": "In our r²SCAN tests on about ten symmetric defects in six good metals, a denser mesh or a smearing of 0.04 eV changed the resistivity by at most 2%, and a cell of half the size by at most 4% (or 5% for one very weak scatterer). On 28 impurities' places, about twice as many fresh starts of the same kinds found nothing lower by more than about 0.01 eV, but other kinds of start often did. The functionals' spread is no bound on the error. Where H, B, C, N, O, F, P, S, Cl or Ar stands for a host atom, it was also searched from farther off that site. That found a lower form or pair at about one site in five, as their records say. Other guests had that search only in a few roomy hosts. About 600 of the searched sites also had a wider search in VASP, which led to a still lower form or pair at about 4% of them, so some of the rest probably have one too.", "lab check": "This method passed its lab check on elemental metals. The main method differed from the measured residual resistivities of 67 solutes and vacancies, in 12 elemental metals, by 30% on average, where our limit for passing is 35%. The 6 vacancies were off by a factor of 1.6 on average (5 too high), and the 12 solutes in cobalt by a factor of 1.6 on average (11 too low). The worst was a magnetic solute, too low by a factor of 4.9 in r²SCAN, but within a quarter in three other functionals. The main method differed from 6 less certain values, among them Ru's only two, by a factor of 2.3 on average. We found no measurement for Rh, Ir or a compound.", "host": {"formula": "Ir", "structure": "fcc", "space group": "Fm-3m (225)", "a, b and c in r²SCAN, Å": [3.846, 3.846, 3.846]}, "defects": [{"defect": "Pt on the Ir site", "the added resistivity in the dilute limit, in µΩ·cm per at.%, as a mean over directions": {"r²SCAN": 0.685, "PBEsol": 0.646, "RPBE": 0.682, "LAK": 0.766}, "the methods' range, as % of their mean": 17, "that resistivity from the small cell, in r²SCAN": {"relaxed": 0.63, "with the host's atoms left on their sites": 0.483, "relaxed, with spin–orbit coupling": 0.752}, "the relaxed defect, in r²SCAN": {"nearest atoms' distances from it, Å (and those of their sites in the perfect crystal)": ["12 Ir at 2.74 (2.72)"], "largest move of a host atom, Å": 0.02, "swelling of the crystal at a fixed number of sites, Å³, from the stress": 1.1, "Bader charge, e": -0.17}, "search": {"starts": 1}, "doubts": ["Some of these results are doubtful; see the notes after them."], "notes_on_the_results": {"doubts": ["Spin–orbit coupling, which these values lack, raises the small cell's by 19%."]}}], "series": ["The resistivity of Pt in place of an atom in conductors for wiring", "The resistivity of foreign atoms on the Ir site of Ir"], "structures, in r²SCAN": {"crystal": {"primitive vectors, Å": [[0.0, 1.9228, 1.9228], [1.9228, 0.0, 1.9228], [1.9228, 1.9228, 0.0]], "atoms, Å": ["Ir 0 0 0"], "supercell, in primitive vectors": [[6, 0, 0], [0, 6, 0], [0, 0, 6]]}, "Pt on the Ir site": {"place in the crystal, Å": [0.0, 0.0, 0.0], "nearest atoms, from there": ["Pt 0 0 0", "Ir 1.937 1.937 0", "Ir -1.937 -1.937 0", "Ir 1.937 0 1.937", "Ir 0 -1.937 1.937", "Ir -1.937 0 -1.937", "Ir 0 1.937 -1.937", "Ir 0 1.937 1.937", "Ir -1.937 0 1.937", "Ir -1.937 1.937 0", "Ir 0 -1.937 -1.937", "Ir 1.937 0 -1.937", "Ir 1.937 -1.937 0", "Ir 0 0 3.842", "Ir 0 3.842 0", "Ir -3.842 0 0", "Ir 3.842 0 0", "Ir 0 -3.842 0", "Ir 0 0 -3.842"]}}, "run_times": ["r²SCAN relaxation of the perfect crystal in our DFT code (1 atoms): 4 s on 8 vCPUs (AMD EPYC).", "r²SCAN relaxations from several starts, without symmetry, in our DFT code (64 atoms): 701 s on 16 vCPUs (AMD EPYC).", "r²SCAN search for lower electronic states in our DFT code (64 atoms): 591 s on 16 vCPUs (AMD EPYC).", "PBEsol stresses of the perfect crystal, for its volume, in our DFT code (1 atoms): 7 s on 8 vCPUs (AMD EPYC).", "PBEsol search for lower electronic states in our DFT code (64 atoms): 210 s on 16 vCPUs (AMD EPYC).", "RPBE stresses of the perfect crystal, for its volume, in our DFT code (1 atoms): 7 s on 8 vCPUs (AMD EPYC).", "RPBE search for lower electronic states in our DFT code (64 atoms): 129 s on 16 vCPUs (AMD EPYC).", "r²SCAN relaxation in our DFT code (216 atoms): 139 s on 16 vCPUs (AMD EPYC).", "r²SCAN residual resistivity in our DFT code, 3 runs (64 to 216 atoms): 49 to 377 s each on 16 vCPUs (AMD EPYC).", "PBEsol residual resistivity in our DFT code (216 atoms): 373 s on 16 vCPUs (AMD EPYC).", "RPBE residual resistivity in our DFT code (216 atoms): 367 s on 16 vCPUs (AMD EPYC).", "LAK stresses of the perfect crystal, for its volume, in our DFT code (1 atoms): 8 s on 8 vCPUs (AMD EPYC).", "LAK residual resistivity in our DFT code (216 atoms): 316 s on 16 vCPUs (AMD EPYC).", "r²SCAN+SOC residual resistivity in our DFT code (64 atoms): 255 s on 16 vCPUs (AMD EPYC).", "r²SCAN single point on the perfect supercell in our DFT code, 2 runs (64 to 216 atoms): 8 to 52 s each on 16 vCPUs (AMD EPYC).", "PBEsol single point on the perfect supercell in our DFT code (216 atoms): 41 s on 16 vCPUs (AMD EPYC).", "RPBE single point on the perfect supercell in our DFT code (216 atoms): 55 s on 16 vCPUs (AMD EPYC).", "r²SCAN stresses of the perfect crystal, for its volume, in our DFT code (1 atoms): 6 s on 8 vCPUs (AMD EPYC)."]}